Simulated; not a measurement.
{"formula": "YBi3O6", "space_group": "R-3", "property": "relaxed structure and formation energy", "method": {"name": "r²SCAN", "program": "dft", "known_error": "On oxides and halides in our tests, it missed measured formation enthalpies by 0.07 eV per atom and volumes by 1% on average. Its competing phases and elements may have used any of our builds. Put on one zero, their energies agreed within 0.13 meV per atom in nine of ten, but about one magnetic run in fifty ended in another state."}, "notes": ["The values with spin–orbit coupling rest on a further run, with no atom moved. All the others leave it out. In our tests on four compounds of Pb, formation energies lay 0.12 eV per atom below measured enthalpies on average without the coupling, and 0.03 below with it.", "The hull is built from a list of measured and predicted phases of these elements, in the same method. Most of those were relaxed by a learned potential and then loosely by DFT, which in a few left the potential's cell as it was.", "In our tests the cohesive energies of 22 transition metals missed by 0.4 eV per atom on average, and a compound carries its elements' errors in proportion.", "Without spin–orbit coupling, which lowers free atoms of Tl, Pb, Bi and Po, the cohesive energy is too high.", "A label such as Y1 counts that element's sites, in the structure's order.", "The formation energy is relative to hcp Y (ferromagnetic in r²SCAN, unlike the real metal; the moments lower that metal by about 40 meV per Y atom), rhombohedral Bi and O₂ molecules.", "Our list of phases has no other structure of this formula, so none was compared.", "The relaxed crystal is itself among the listed phases, one from the Materials Project.", "With spin–orbit coupling a gap in r²SCAN is usually too narrow, so it needn't be nearer the real one than the gap without."], "values": {"formation_energy_eV_per_atom": -1.86, "energy_above_hull_meV_per_atom": 88, "cohesive_energy_eV_per_atom": 4.66, "band_gap_eV": 2.84, "gap_is_direct": false, "least_direct_gap_eV": 2.96, "density_g_per_cm3": 7.79, "volume_Å3_per_atom": 17.3, "magnetic_order": "none", "formation_energy_with_spin_orbit_eV_per_atom": -1.728, "band_gap_with_spin_orbit_eV": 2.59, "least_direct_gap_with_spin_orbit_eV": 2.67, "dimensions_of_bonding": 3, "is_polar": false, "nearest_neighbours_Å": {"Bi–O": 2.12, "Y–O": 2.26}, "neighbours": {"Y1": "6 O at 2.27 Å [YO₆ octahedron, angles 81 to 99°]", "Y2": "6 O at 2.26 Å [YO₆ octahedron, angles 86 to 94°]", "Bi": "6 O (4 at 2.12 to 2.43 and 2 at 2.73 to 2.90 Å)", "O1": "3 Bi (1 at 2.20, 1 at 2.43 and 1 at 2.73 Å) and 1 Y at 2.27 Å", "O2": "3 Bi (1 at 2.12, 1 at 2.41 and 1 at 2.90 Å) and 1 Y at 2.26 Å"}, "shortest_distances_of_other_pairs_Å": {"Y–Bi": 3.36, "Bi–Bi": 3.52}, "lowest_mixture_of_other_formulas": [{"formula": "Y3Bi5O12", "space_group": "I-43m", "share_of_atoms": 0.667, "formation_energy_eV_per_atom": -2.28, "structure_is_by_analogy": true}, {"formula": "Bi2O3", "space_group": "P2_1/c", "share_of_atoms": 0.333, "formation_energy_eV_per_atom": -1.284, "structure_is_from": "the Materials Project"}], "energy_above_that_mixture_meV_per_atom": 88}, "structure": {"cell": {"a": 10.379, "c": 11.126}, "sites": [["Y", "3a", 0, 0, 0], ["Y", "3b", 0, 0, 0.5], ["Bi", "18f", 0.0496, 0.2561, 0.2078], ["O", "18f", 0.0212, 0.1739, 0.8649], ["O", "18f", 0.0517, 0.2044, 0.3917]], "relaxed_in": "r²SCAN", "before_relaxation": {"source": "a calculated one from the Materials Project", "space_group": "R-3", "cell": {"a": 10.158, "c": 11.546}, "sites": [["Y", "3a", 0, 0, 0], ["Y", "3b", 0, 0, 0.5], ["Bi", "18f", 0.0399, 0.2621, 0.2093], ["O", "18f", 0.0288, 0.1834, 0.8711], ["O", "18f", 0.0286, 0.2056, 0.3966]]}}, "notes_on_the_results": {"notes": ["DFT reaches this structure both by itself and after a learned potential has taken the relaxation's first steps. No distortion of lower symmetry was looked for, except any that an order of spins or orbitals brings, so the crystal may be unstable against one.", "Through its 6 O, each Y shares edges with 6 Bi, and corners with 6 Bi. Through its 6 O, Bi shares edges with 2 Y and 4 Bi, and corners with 2 Y and 4 Bi (Bi–O–Bi 113 to 132°).", "No moments survive from a start with parallel spins.", "The band gap is indirect, from the zone-boundary point k = (0.5, 0.5, 0) to the zone-boundary point k = (0, 1, 0.5). The least direct gap lies at the zone-boundary point k = (0, 1, 0.5). Here k is in the reciprocal axes of the conventional cell.", "Without spin–orbit coupling, a wide gap in r²SCAN of an oxide of Bi is typically within about 10% of the measured edge of absorption."]}, "run_times": {"relaxation_and_ground_state": ["The learned potential PET-MAD, first guess at the structure, which DFT may not use (20 atoms): 10 s on 4 vCPUs (AMD EPYC).", "r²SCAN single point, 2 runs (20 atoms, 32 k-points, spin-polarised): 4 to 17 s each on 16 vCPUs (AMD EPYC).", "r²SCAN single point, 2 runs (20 atoms): 6 s (3×3×3 k-mesh) and 14 s (128 k-points) on 4 vCPUs.", "r²SCAN relaxation, 2 runs (20 atoms): 19 s (32 k-points, 6 steps) and 34 s (3×3×3 k-mesh, 7 steps) on 4 vCPUs (Intel Xeon).", "r²SCAN single point with band energies, 2 runs (20 atoms, 32 k-points): 5 s (bands at 10 k-points) and 9 s (bands at 32 k-points) on 16 vCPUs.", "r²SCAN+SOC single point with band energies (20 atoms, 3×3×3 k-mesh, bands at 9 k-points): 52 s on 4 vCPUs (Intel Xeon Platinum 8488C).", "r²SCAN+SOC single point with band energies (20 atoms, 3×3×3 k-mesh, with a search for the band edges over many further k-points): 10 s on 16 vCPUs (AMD EPYC).", "Together these used 21 vCPU-minutes."]}}